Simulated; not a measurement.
{"formula": "LiTeO2Cl", "space_group": "P2_1/m", "property": "electric field gradients and quadrupole couplings", "method": {"name": "r²SCAN+rVV10", "program": "dft", "known_error": "In our tests on 74 crystals, 83 quadrupole couplings of various elements lay typically 10% from the measured ones, and within 25% four times in five, though small ones can be far off."}, "notes": ["The gradients are for atoms at rest. Vzz is the tensor's principal value of largest size. A coupling is the size of eQVzz/h, for the isotope's tabulated quadrupole moment Q (Stone, IAEA, INDC(NDS)-0833, 2021). A site's number counts its element's sites in the structure's order.", "Spin–orbit coupling is left out, which can move the gradients at and beside Te. In our tests it moved some heavy elements' by next to nothing, and Bi's in Bi₂Se₃ by over half.", "The remaining notes are on the crystal's structure and ground state.", "The gap in r²SCAN+rVV10 is typically 20 to 30% too narrow, by our tests."], "caution": "Some of these results are doubtful; see the notes after them.", "structure": {"cell": {"a": 6.677, "b": 4.04, "c": 6.852, "beta": 113.24}, "sites": [["Li", "2e", 0.0629, 0.25, 0.3911], ["Te", "2e", 0.5674, 0.25, 0.3335], ["Cl", "2e", 0.7681, 0.25, 0.0515], ["O", "2e", 0.4281, 0.25, 0.5597], ["O", "2e", 0.8517, 0.25, 0.5278]], "relaxed_in": "r²SCAN+rVV10", "starting_structure": "a calculated one from the Alexandria database"}, "values": {"sites": {"Li": {"Vzz_1e21_V_per_m2": -0.108, "asymmetry": 0.99, "isotope": "7Li", "quadrupole_coupling_size_MHz": 0.105, "highest_NQR_line_MHz": 0.06}, "Te": {"Vzz_1e21_V_per_m2": -62.6, "asymmetry": 0.22}, "Cl": {"Vzz_1e21_V_per_m2": 6.67, "asymmetry": 0.22, "Vzz_axis": "at 79° to its shortest bond (to Li)", "isotope": "35Cl", "quadrupole_coupling_size_MHz": 13.2, "highest_NQR_line_MHz": 6.64}, "O1": {"Vzz_1e21_V_per_m2": -9.69, "asymmetry": 0.04, "isotope": "17O", "quadrupole_coupling_size_MHz": 6.0, "highest_NQR_line_MHz": 1.8}, "O2": {"Vzz_1e21_V_per_m2": 12.1, "asymmetry": 0.06, "isotope": "17O", "quadrupole_coupling_size_MHz": 7.48, "highest_NQR_line_MHz": 2.24}}}, "ground_state": {"method": "r²SCAN+rVV10", "program": "dft", "energy_above_hull_meV_per_atom": 82, "magnetic_order": "none"}, "notes_on_the_results": {"notes": ["By Löwdin's projections, Cl's p orbital along the axis of Vzz holds 1.76 electrons, and the two across it 1.92 each on average. These counts move charge from anions to cations, so they compare only between sites with like neighbours, and to about 0.03 electron. In our tests an imbalance of under 0.2 electron followed the gradient poorly.", "Where the asymmetry is near 1, Vzz's sign and axis say little."]}, "run_times": {"this_property": ["r²SCAN+rVV10 single point with electric field gradients (10 atoms, 224 k-points): 26 s on 4 vCPUs (Intel Xeon).", "r²SCAN+rVV10 single point (10 atoms, 224 k-points): 40 s on 4 vCPUs (Intel Xeon).", "Together these used 4.4 vCPU-minutes."]}}